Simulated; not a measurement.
{"formula": "Rb6AuBr2Cl3", "space_group": "C2/m", "property": "relaxed structure and formation energy", "method": {"name": "r²SCAN+rVV10", "program": "our DFT code"}, "notes": ["A learned potential took the relaxation's first steps, and DFT finished it. No distortion of lower symmetry was looked for, except any that an order of spins or orbitals brings, so the crystal may be unstable against one.", "The values with spin–orbit coupling rest on a further run, with no atom moved. All the others leave it out. In our tests on six compounds, our DFT code and VASP differed by 0.01 eV per atom on average in the coupling's effect on the formation energy.", "The hull is built from a list of measured and predicted phases of these elements, in the same method. Most of those were relaxed by a learned potential and then loosely by DFT, which in a few left the potential's cell as it was.", "In our tests the cohesive energies of 22 transition metals missed by 0.4 eV per atom on average, and a compound carries its elements' errors in proportion.", "A label such as Rb1 counts that element's sites, in the structure's order.", "The formation energy is relative to bcc Rb, fcc Au, solid Br₂ and Cl₂ molecules.", "Our list of phases has no other structure of this formula, so none was compared.", "In our tests on compounds of Rh, Ir, Pd, Pt or Au with oxygen or a halogen, the gap in r²SCAN+rVV10 was typically 30 to 50% narrower than HSE06's, which may itself be too wide."], "values": {"formation_energy_eV_per_atom": -1.819, "energy_above_hull_meV_per_atom": 27, "cohesive_energy_eV_per_atom": 3.13, "band_gap_eV": 3.76, "gap_is_direct": false, "least_direct_gap_eV": 3.8, "density_g_per_cm3": 3.6, "volume_Å3_per_atom": 37.53, "magnetic_order": "none", "formation_energy_with_spin_orbit_eV_per_atom": -1.807, "band_gap_with_spin_orbit_eV": 3.69, "least_direct_gap_with_spin_orbit_eV": 3.69, "dimensions_of_bonding": 3, "is_polar": false, "nearest_neighbours_Å": {"Rb–Cl": 3.28, "Rb–Br": 3.4, "Rb–Au": 3.41}, "neighbours": {"Rb1": "3 Cl (2 at 3.29 and 1 at 3.30 Å) and 3 Br (2 at 3.40 and 1 at 3.41 Å) [RbCl₃Br₃ octahedron]", "Rb2": "3 Cl (1 at 3.29 and 2 at 3.30 Å), 2 Br at 3.40 Å and 1 Au at 3.41 Å", "Rb3": "3 Cl (2 at 3.28 and 1 at 3.29 Å), 1 Br at 3.40 Å and 2 Au at 3.42 Å [RbCl₃Br, with angles of 90, 92 and 177°]", "Au": "6 Rb (2 at 3.41 and 4 at 3.42 Å) [octahedron]", "Br": "6 Rb (5 at 3.40 and 1 at 3.41 Å)", "Cl1 and Cl2": "6 Rb at 3.28 to 3.30 Å"}, "lowest_mixture_of_other_formulas": [{"formula": "RbCl", "space_group": "Pm-3m", "share_of_atoms": 0.5, "formation_energy_eV_per_atom": -2.282, "structure_is_from": "the Materials Project"}, {"formula": "RbBr", "space_group": "Pm-3m", "share_of_atoms": 0.333, "formation_energy_eV_per_atom": -1.985, "structure_is_from": "the Materials Project"}, {"formula": "RbAu", "space_group": "Cmcm", "share_of_atoms": 0.167, "formation_energy_eV_per_atom": -0.26, "structure_is_from": "Alexandria"}], "energy_above_that_mixture_meV_per_atom": 27}, "structure": {"cell": {"a": 20.662, "b": 4.72, "c": 9.5, "beta": 103.52}, "sites": [["Rb", "4i", 0.1641, 0, 0.5895], ["Rb", "4i", 0.1697, 0, 0.0761], ["Rb", "4i", 0.4971, 0, 0.2585], ["Au", "2a", 0, 0, 0], ["Br", "4i", 0.3336, 0, 0.6675], ["Cl", "2c", 0, 0, 0.5], ["Cl", "4i", 0.3333, 0, 0.1674]], "relaxed_in": "r²SCAN+rVV10", "before_relaxation": {"source": "a calculated one from the Alexandria database", "space_group": "C2/m", "cell": {"a": 21.223, "b": 4.844, "c": 9.757, "beta": 103.6}, "sites": [["Rb", "4i", 0.1644, 0, 0.5885], ["Rb", "4i", 0.1702, 0, 0.0768], ["Rb", "4i", 0.4972, 0, 0.26], ["Au", "2a", 0, 0, 0], ["Br", "4i", 0.3335, 0, 0.6674], ["Cl", "2c", 0, 0, 0.5], ["Cl", "4i", 0.3332, 0, 0.1681]]}}, "notes_on_the_results": {"notes": ["The RbCl in the mixture lies 5 meV per atom below its usual form, which is in space group Fm-3m (COD 9009736).", "The RbBr in the mixture lies 3 meV per atom below its usual form, which is in space group Fm-3m (COD 9009737).", "The RbAu in the mixture lies 20 meV per atom below a measured form, which is in space group Pm-3m (COD 1517938).", "No moments survive from a start with parallel spins.", "The band gap is indirect, from the zone-boundary point k = (0.5, 0.5, −0.5) to the zone-boundary point k = (0, 0, 0.5). The least direct gap lies at the zone-boundary point k = (0.5, 0.5, −0.5). Here k is in the reciprocal axes of the conventional cell."], "on_the_method": {"known_error": "On compounds with a large volume per atom in our tests, it missed measured formation enthalpies by 0.06 eV per atom and volumes by 1.7% on average. Its competing phases and elements may have used any of our builds. Put on one zero, their energies agreed within 0.13 meV per atom in nine of ten, but about one magnetic run in fifty ended in another state."}}, "run_times": {"relaxation_and_ground_state": ["The learned potential PET-MAD, first guess at the structure, which DFT may not use (12 atoms): 9 s on 4 vCPUs (AMD EPYC).", "Our DFT code, r²SCAN+rVV10 single point, 2 runs (12 atoms): 8 s (15 k-points) and 13 s (24 k-points, spin-polarised) on 4 vCPUs.", "Our DFT code, r²SCAN+rVV10 relaxation, 2 runs (12 atoms): 9 s (24 k-points, 5 steps) and 12 s (96 k-points, 2 steps) on 16 vCPUs (Intel Xeon).", "Our DFT code, r²SCAN+rVV10 single point with band energies, 3 runs (12 atoms, 24 k-points): from 12 s (bands at 56 k-points) to 16 s (bands at 64 k-points) on 16 vCPUs (Intel Xeon), summing to 41 s.", "Our DFT code, r²SCAN+rVV10 single point with band energies (12 atoms, 24 k-points, bands at 15 k-points): 15 s on 4 vCPUs (Intel Xeon).", "Our DFT code, r²SCAN+rVV10+SOC single point with band energies (12 atoms, 15 k-points, bands at 10 k-points): 15 s on 16 vCPUs (Intel Xeon).", "Together these used 24 vCPU-minutes."]}}